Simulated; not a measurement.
{"series": "Core levels after adsorption of N2H4 on the bare nonpolar faces of hexagonal semiconductors", "what_changes": "the compound", "about": "These values are gathered from the members' own records, and the series may have further members that aren't given here. A pair of members is compared in the methods that have both. The methods disagree on it if two put it in opposite orders, each by more than any stated margin, and it's otherwise too close to tell if one is within that margin. Signs are counted likewise. A percentage is null where the mean size is within the margin. Agreement between methods doesn't show that they're right.", "quantities": [{"quantity": "N 1s binding energy from the clean face's vacuum level, in eV", "methods_and_checks": ["Plane-wave PAW DFT in VASP 6.6.1, as the difference of total energies with and without a core hole, corrected on a surface for the hole's periodic images. Each functional takes the same structure, which r²SCAN+rVV10 in our DFT code relaxed, mostly from a learned potential's proposal. Each element's binding energies are tied to one measured line, so the functionals' agreement on their size shows little, and it's their changes between members that test them. The runs have a frozen core, and on our test molecules r²SCAN's 2p shifts of Al, Si, P and S were on average 6 to 7% larger than all-electron PySCF's, by up to 0.6 eV, and some metals' were off by as large a share or more. A small shift whose initial- and final-state parts nearly cancel can be off by a larger one. A member with unlike atoms of an element gives the sort that its note names. Unless the quantity names an element, that atom can be of another element from one member to the next, as the one that binds comes first. Outside metals each face has its own zero, its vacuum level, so a change of binding energy between faces includes that of their potentials, and spectra wouldn't show it as it stands. Members can differ in their site and coverage, and their own records have the known errors."], "members": [{"member": "bare AlN(10-10)", "note": "1s of N in N2H4, bonded to 2 H and N, and to Al of the surface; its sort is unchecked against measurements", "r²SCAN": 406.54, "HSE06": 406.64, "PBEsol": 406.52}, {"member": "bare GaN(10-10)", "note": "1s of N in N2H4, bonded to 2 H and N, and to Ga of the surface; its sort is unchecked against measurements", "r²SCAN": 406.44, "HSE06": 406.49, "PBEsol": 406.43}], "agreement": {"margin": 0.1, "all methods": {"on_each_member's_sign": {"agree": 2, "disagree": 0}, "on_each_pair's_order": {"agree": 0, "disagree": 0, "too_close_to_tell": 1}}, "HSE06 against r²SCAN": {"on_each_member's_sign": {"agree": 2, "disagree": 0}, "on_each_pair's_order": {"agree": 0, "disagree": 0, "too_close_to_tell": 1}, "mean_difference": 0.075, "mean_absolute_difference_as_percent_of_the_mean_size": 0.0, "mean_absolute_difference_in_changes_between_members_as_percent_of_their_mean_size": 50.0}, "PBEsol against r²SCAN": {"on_each_member's_sign": {"agree": 2, "disagree": 0}, "on_each_pair's_order": {"agree": 0, "disagree": 0, "too_close_to_tell": 1}, "mean_difference": -0.015, "mean_absolute_difference_as_percent_of_the_mean_size": 0.0, "mean_absolute_difference_in_changes_between_members_as_percent_of_their_mean_size": 10.0}}}, {"quantity": "shift from free N2H4's N bonded to 2 H and N, in eV", "methods_and_checks": ["Plane-wave PAW DFT in VASP 6.6.1, as the difference of total energies with and without a core hole, corrected on a surface for the hole's periodic images. Each functional takes the same structure, which r²SCAN+rVV10 in our DFT code relaxed, mostly from a learned potential's proposal. Each element's binding energies are tied to one measured line, so the functionals' agreement on their size shows little, and it's their changes between members that test them. The runs have a frozen core, and on our test molecules r²SCAN's 2p shifts of Al, Si, P and S were on average 6 to 7% larger than all-electron PySCF's, by up to 0.6 eV, and some metals' were off by as large a share or more. A small shift whose initial- and final-state parts nearly cancel can be off by a larger one. A member with unlike atoms of an element gives the sort that its note names. Unless the quantity names an element, that atom can be of another element from one member to the next, as the one that binds comes first. Outside metals each face has its own zero, its vacuum level, so a change of binding energy between faces includes that of their potentials, and spectra wouldn't show it as it stands. Members can differ in their site and coverage, and their own records have the known errors."], "members": [{"member": "bare AlN(10-10)", "note": "1s of N in N2H4, bonded to 2 H and N, and to Al of the surface; counted from free N2H4's N bonded to 2 H and N; its sort is unchecked against measurements", "r²SCAN": 0.58, "HSE06": 0.64, "PBEsol": 0.51}, {"member": "bare GaN(10-10)", "note": "1s of N in N2H4, bonded to 2 H and N, and to Ga of the surface; counted from free N2H4's N bonded to 2 H and N; its sort is unchecked against measurements", "r²SCAN": 0.48, "HSE06": 0.5, "PBEsol": 0.43}], "agreement": {"margin": 0.1, "all methods": {"on_each_member's_sign": {"agree": 2, "disagree": 0}, "on_each_pair's_order": {"agree": 0, "disagree": 0, "too_close_to_tell": 1}}, "HSE06 against r²SCAN": {"on_each_member's_sign": {"agree": 2, "disagree": 0}, "on_each_pair's_order": {"agree": 0, "disagree": 0, "too_close_to_tell": 1}, "mean_difference": 0.04, "mean_absolute_difference_as_percent_of_the_mean_size": 7.5, "mean_absolute_difference_in_changes_between_members_as_percent_of_their_mean_size": null}, "PBEsol against r²SCAN": {"on_each_member's_sign": {"agree": 2, "disagree": 0}, "on_each_pair's_order": {"agree": 0, "disagree": 0, "too_close_to_tell": 1}, "mean_difference": -0.06, "mean_absolute_difference_as_percent_of_the_mean_size": 11.3, "mean_absolute_difference_in_changes_between_members_as_percent_of_their_mean_size": null}}}, {"quantity": "shift from the substrate's own line, of a surface atom that the species has changed, in eV", "methods_and_checks": ["Plane-wave PAW DFT in VASP 6.6.1, as the difference of total energies with and without a core hole, corrected on a surface for the hole's periodic images. Each functional takes the same structure, which r²SCAN+rVV10 in our DFT code relaxed, mostly from a learned potential's proposal. Each element's binding energies are tied to one measured line, so the functionals' agreement on their size shows little, and it's their changes between members that test them. The runs have a frozen core, and on our test molecules r²SCAN's 2p shifts of Al, Si, P and S were on average 6 to 7% larger than all-electron PySCF's, by up to 0.6 eV, and some metals' were off by as large a share or more. A small shift whose initial- and final-state parts nearly cancel can be off by a larger one. A member with unlike atoms of an element gives the sort that its note names. Unless the quantity names an element, that atom can be of another element from one member to the next, as the one that binds comes first. Outside metals each face has its own zero, its vacuum level, so a change of binding energy between faces includes that of their potentials, and spectra wouldn't show it as it stands. Members can differ in their site and coverage, and their own records have the known errors."], "members": [{"member": "bare AlN(10-10)", "note": "2p3/2 of surface Al bonded to 3 N, and to N of the species; its sort is unchecked against measurements", "r²SCAN": 0.48, "HSE06": 0.53, "PBEsol": 0.46}, {"member": "bare GaN(10-10)", "note": "2p3/2 of surface Ga bonded to 3 N, and to N of the species; its sort is unchecked against measurements", "r²SCAN": 0.41, "HSE06": 0.46, "PBEsol": 0.38}], "agreement": {"margin": 0.1, "all methods": {"on_each_member's_sign": {"agree": 2, "disagree": 0}, "on_each_pair's_order": {"agree": 0, "disagree": 0, "too_close_to_tell": 1}}, "HSE06 against r²SCAN": {"on_each_member's_sign": {"agree": 2, "disagree": 0}, "on_each_pair's_order": {"agree": 0, "disagree": 0, "too_close_to_tell": 1}, "mean_difference": 0.05, "mean_absolute_difference_as_percent_of_the_mean_size": 11.2, "mean_absolute_difference_in_changes_between_members_as_percent_of_their_mean_size": null}, "PBEsol against r²SCAN": {"on_each_member's_sign": {"agree": 2, "disagree": 0}, "on_each_pair's_order": {"agree": 0, "disagree": 0, "too_close_to_tell": 1}, "mean_difference": -0.025, "mean_absolute_difference_as_percent_of_the_mean_size": 5.6, "mean_absolute_difference_in_changes_between_members_as_percent_of_their_mean_size": null}}}]}